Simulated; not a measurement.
{"series": "Capture at the levels of v_Si–v_Si in 4H-SiC", "what_changes": "the charge", "about": "These values are gathered from the members' own records, and the series may have further members that aren't given here. A pair of members is compared in the methods that have both. The methods disagree on it if two put it in opposite orders, each by more than any stated margin, and it's otherwise too close to tell if one is within that margin. Signs are counted likewise. A percentage is null where the mean size is within the margin. Agreement between methods doesn't show that they're right.", "quantities": [{"quantity": "the level above the valence band, in eV", "methods_and_checks": ["DFT, in supercells of 120 to 224 sites, with the screened hybrid HSE06, r²SCAN with 1/ε∞ of exact exchange (DD-r²SCAN), the middle-range hybrid HISS and plain r²SCAN. Each has its own band edges and its own curves, along the line between the two charges' minima. A small v is a vacancy. HSE06's levels passed their lab check, missing 55 measured ones, mostly in Si, Ge and GaN, by 0.13 eV on average (10% of the gap), while HISS's and r²SCAN's failed it. HSE06's differences within a host missed by 0.14 eV, nearly their own mean size, its only three in oxides were about 0.4 eV too shallow, and no gate oxide or silicon nitride was checked."], "members": [{"member": "(0/-1)", "note": "It lies on the quasi-cubic site of Si and the quasi-cubic site of Si. Its own record has further notes. The search for starts, in HSE06 or r²SCAN, met a state well under its own lowest v_Si–v_Si(0), at this charge or another, in which the host had rearranged further or another defect had formed. That state wasn't taken as a start. The search for starts, in HSE06 or r²SCAN, met a state well under its own lowest v_Si–v_Si(-1), at this charge or another, in which the host had rearranged further or another defect had formed. That state wasn't taken as a start.", "HSE06": 1.69, "DD-r²SCAN": 1.86, "r²SCAN": 1.3}, {"member": "(-1/-2)", "note": "It lies on the quasi-cubic site of Si and the quasi-cubic site of Si. Its own record has further notes. Its -2 is a form that was reached from a neighbouring charge, 0.31 eV (10% of the gap) under the search's, and other members may have such a form uncounted. The search for starts, in HSE06 or r²SCAN, met a state well under its own lowest v_Si–v_Si(-1), at this charge or another, in which the host had rearranged further or another defect had formed. That state wasn't taken as a start. The search for starts, in HSE06 or r²SCAN, met a state well under its own lowest v_Si–v_Si(-2), at this charge or another, in which the host had rearranged further or another defect had formed. That state wasn't taken as a start. In every method and cell v_Si–v_Si(-1) changes its electronic state about midway between the minima, and its relaxation energies, and any stop of the level, are from past that change.", "HSE06": 1.77, "DD-r²SCAN": 1.83, "r²SCAN": 1.29}], "agreement": {"margin": 0.03, "all methods": {"on_each_member's_sign": {"disagree": 0}, "on_each_pair's_order": {"agree": 0, "disagree": 0}}, "DD-r²SCAN against HSE06": {"on_each_member's_sign": {"disagree": 0}, "on_each_pair's_order": {"agree": 0, "disagree": 0}, "mean_difference": 0.115, "mean_absolute_difference_as_percent_of_the_mean_size": 6.6, "mean_absolute_difference_in_changes_between_members_as_percent_of_their_mean_size": 137.5}, "r²SCAN against HSE06": {"on_each_member's_sign": {"disagree": 0}, "on_each_pair's_order": {"agree": 0, "disagree": 0}, "mean_difference": -0.435, "mean_absolute_difference_as_percent_of_the_mean_size": 25.1, "mean_absolute_difference_in_changes_between_members_as_percent_of_their_mean_size": 112.5}}}, {"quantity": "the mean of the two charges' relaxation energies, in eV", "methods_and_checks": ["DFT, in supercells of 120 to 224 sites, with the screened hybrid HSE06, r²SCAN with 1/ε∞ of exact exchange (DD-r²SCAN), the middle-range hybrid HISS and plain r²SCAN. Each has its own band edges and its own curves, along the line between the two charges' minima. A small v is a vacancy. These missed their lab check: 20 in HSE06, mostly in GaN, were too large by 0.17 eV on average (53% of their mean), as an offset and not a factor, though changes within a host were good to 28%."], "members": [{"member": "(0/-1)", "note": "It lies on the quasi-cubic site of Si and the quasi-cubic site of Si. Its own record has further notes. In HSE06, DD-r²SCAN, HISS and r²SCAN v_Si–v_Si(-1) changes its electronic state on the way to the conduction band, probably as its remaining hole hops to the carrier's atom.", "HSE06": 0.39, "r²SCAN": 0.32}, {"member": "(-1/-2)", "note": "It lies on the quasi-cubic site of Si and the quasi-cubic site of Si. Its own record has further notes. Its -2 is a form that was reached from a neighbouring charge, 0.31 eV (10% of the gap) under the search's, and other members may have such a form uncounted. HISS's rests on an extended curve. In every method and cell v_Si–v_Si(-1) changes its electronic state about midway between the minima, and its relaxation energies, and any stop of the level, are from past that change."}]}]}